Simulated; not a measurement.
{"formula": "Rb2GeB4O9", "space_group": "P2_1", "property": "orbital make-up of the electronic states", "method": {"name": "r²SCAN, with Löwdin's projections of the states", "program": "our DFT code", "known_error": "In our tests on 61 crystals, our DFT code and VASP agreed within 0.05 eV on a centre and 1 point on a share nine times in ten, but another choice of orbitals often changes a share by 10 to 60% of itself, and typically moves a centre by 0.1 eV, or by 0.3 for an early metal's d and 0.7 for a metal's p."}, "notes": ["Our DFT code projects the states on free atoms' orbitals, made orthogonal by Löwdin's method, and our own script averages over energy, so counts and shares are approximate.", "A shell's centre is the mean energy of the middle 80% of its filled states, over all its element's atoms, and its marks are the means around their 10% and 90% points. Its count includes its share of the bonds, so a formally empty shell has one too.", "What a shell has below the lowest energy that is counted, as in the 2s bands of N, O and F, is left out, so its count can be short.", "Energies are from the valence-band top, and states are counted down to −12 eV, or −17 for Rb 4p and Ge 4s. A shell may have gaps between its marks, so its centre is a mean and needn't be a level. Weight in a distant band can pull a mark far out, and the centre too.", "The shares of the highest filled and the lowest empty state are means over any states that are degenerate with them. Those within 0.3 eV can differ, since a flatter band nearby can outweigh that state.", "These states are calculated without spin–orbit coupling, which would split Rb 4p.", "The remaining notes are on the crystal's structure and ground state.", "The gap in r²SCAN is typically 20 to 30% too narrow, by our tests."], "caution": "Some of these results are doubtful; see the notes after them.", "structure": {"cell": {"a": 6.623, "b": 9.941, "c": 13.247, "beta": 90.39}, "sites": [["Rb", "2a", 0.2069, 0, 0.1266], ["Rb", "2a", 0.2456, 0.7248, 0.3843], ["Rb", "2a", 0.2719, 0.7218, 0.8643], ["Rb", "2a", 0.2787, 0.9426, 0.6182], ["Ge", "2a", 0.2424, 0.2161, 0.3699], ["Ge", "2a", 0.2553, 0.2257, 0.8837], ["B", "2a", 0.0062, 0.5281, 0.1754], ["B", "2a", 0.0985, 0.5527, 0.6613], ["B", "2a", 0.1578, 0.39, 0.0442], ["B", "2a", 0.1634, 0.4115, 0.5157], ["B", "2a", 0.3063, 0.3907, 0.2074], ["B", "2a", 0.3637, 0.4173, 0.7447], ["B", "2a", 0.4303, 0.5495, 0.5934], ["B", "2a", 0.4559, 0.5297, 0.0754], ["O", "2a", 0.0155, 0.9754, 0.9195], ["O", "2a", 0.0224, 0.4637, 0.5792], ["O", "2a", 0.0643, 0.1314, 0.2967], ["O", "2a", 0.0826, 0.3095, 0.9591], ["O", "2a", 0.0916, 0.3115, 0.4531], ["O", "2a", 0.1169, 0.1332, 0.7932], ["O", "2a", 0.1419, 0.4825, 0.2448], ["O", "2a", 0.1696, 0.4614, 0.7464], ["O", "2a", 0.2336, 0.3087, 0.1253], ["O", "2a", 0.2657, 0.6331, 0.6264], ["O", "2a", 0.3159, 0.4854, 0.0073], ["O", "2a", 0.3589, 0.4542, 0.5122], ["O", "2a", 0.3909, 0.3123, 0.2894], ["O", "2a", 0.4028, 0.1248, 0.4495], ["O", "2a", 0.4158, 0.1287, 0.9609], ["O", "2a", 0.4294, 0.3208, 0.8133], ["O", "2a", 0.4744, 0.4813, 0.1711], ["O", "2a", 0.494, 0.9637, 0.3203]], "relaxed_in": "r²SCAN", "starting_structure": "a measured one from the Crystallography Open Database"}, "values": {"filled_shells": {"Rb 4p": {"electrons_per_atom": 6.0, "centre_eV": -9.03, "lower_mark_eV": -9.3, "upper_mark_eV": -8.7}, "Ge 4s": {"electrons_per_atom": 0.6, "centre_eV": -8.23, "lower_mark_eV": -9.4, "upper_mark_eV": -4.8}, "Ge 4p": {"electrons_per_atom": 1.0, "centre_eV": -4.93, "lower_mark_eV": -7.6, "upper_mark_eV": -2.3}, "B 2p": {"electrons_per_atom": 1.1, "centre_eV": -5.02, "lower_mark_eV": -7.4, "upper_mark_eV": -2.6}, "O 2p": {"electrons_per_atom": 5.0, "centre_eV": -3.03, "lower_mark_eV": -7.0, "upper_mark_eV": -0.7}}, "shares_within_0.3_eV_of_the_valence_band_top_percent": {"O 2p": 97, "B 2p": 1, "the rest": 2}, "shares_within_0.3_eV_of_the_conduction_band_bottom_percent": {"Ge 4s": 9, "O 2p": 8, "B 2p": 2, "the rest": 81}, "shares_of_the_highest_filled_state_percent": {"O 2p": 98, "B 2p": 1, "the rest": 1}, "shares_of_the_lowest_empty_state_percent": {"Ge 4s": 8, "O 2p": 6, "B 2p": 1, "the rest": 85}}, "ground_state": {"method": "r²SCAN", "program": "our DFT code", "energy_above_hull_meV_per_atom": 0, "magnetic_order": "none"}, "notes_on_the_results": {"notes": ["The highest energy at which Rb 4p holds most of the states is −8.63 eV, with no empty range between that and the next filled states.", "The rest of the states lies in shells that aren't named, such as most elements' outer s, or in no orbital, as between the atoms. At the conduction-band bottom it is so large that the named shells are a poor description. Most metals' empty p shells aren't projected on, so their neighbours' counts and shares take in part of that weight."]}, "run_times": {"this_property": ["Our DFT code, r²SCAN single point with density of states (64 atoms, 36 k-points, 270-point k-mesh for the density of states): 8.6 min on 16 vCPUs (AMD EPYC)."]}}